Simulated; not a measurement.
{"material": "Zr₂Rh on AlGaAs₂(001)", "family": "metallic compounds on III–V and II–VI semiconductors", "design": {"semiconductor": "AlGaAs2", "face": "(001)", "contact": "Zr2Rh"}, "name": "Zr₂Rh on AlGaAs₂(001)", "semiconductor": "AlGaAs2", "semiconductor_face": "(001)", "contact": "Zr2Rh", "contact_structure": "relaxed from COD 1524522", "contact_space_group": "I4/mcm", "spin": "none, so any magnetic order is left out", "terminating_element": null, "segregated_element": null, "method": "Periodic cells of alternating semiconductor and contact, each with two interfaces and its own orientation of the contact, which takes the strain. The learned potential PET-MAD chose each cell's endings and arrangement. Our DFT code then relaxed all but the semiconductor's middle in r²SCAN (PAW, 480 eV). A barrier joins r²SCAN's Fermi level to the bulk's HSE06 band edges through the electrostatic potential in that middle, with spin–orbit coupling in the valence edge. It and the interface energy are means of the cell's two interfaces. The interface energy is against the bulk semiconductor and the strained contact, whose strain energy is the learned potential's, at the chemical potentials given, which are in the middle of any range that is left free, and against the pure element for any added atoms. That with no reservoir has each cell at the potentials that favour it least, of those that the two crystals allow with the difference between the two mixed elements held as given. A relaxation has settled once its forces are under 0.12 eV/Å and the next step promises under 0.03 eV, or once they are under 0.35 eV/Å and two steps have gained under 0.03 eV.", "check_against_measurements": {"summary": "This method failed its comparison with measurements on such contacts. Against 47 published barriers of cleanly laid contacts on III–V crystals, nearly all pure metals and two on an antimony-covered face, it was 0.30 eV off (root mean square), and 0.19 eV too low on average. The difference between two contacts on one crystal was 0.22 eV off, which is worse than the 0.17 eV of predicting none, though the difference between two semiconductors under one metal did beat that. These compounds, the ordered alloys and interface energies are unchecked. So these values are this method's, and aren't known to be a real contact's.", "properties": {}}, "notes": ["arsenic's chemical potential is against its layers as r²SCAN relaxed them, which lie much further apart than in grey arsenic", "every interface is clean and at 0 K; the search lets the outer 3 to 4 Å of each crystal mix, which for a reactive metal can take up most or all of the contact, as that may be only 11 Å thick", "the search is short and can miss the lowest arrangement, and the barriers have no image lowering or band bending", "the k-mesh is shifted to leave out the zone's centre, so states at a band's very edge aren't sampled; a negative barrier means that the Fermi level lies in the band, and its size is rough", "VASP supplied the band edges' small steps from the k-mesh to the true extrema, and the spin–orbit shift", "the two mixed elements' chemical potentials differ as the energies of formation of AlAs and GaAs do, or as nearly as the contact allows", "AlGaAs₂ is an ordered crystal, which stands for the alloy with equal parts", "a parent compound's calculated gap is 0.2 to 0.4 eV too narrow, so this crystal's is probably narrower than the real alloy's"], "caution": "Some of these results are doubtful; see the notes after them.", "electron_barrier_eV": 0.89, "hole_barrier_eV": 0.85, "hse06_band_gap_eV": 1.74, "interface_energy_J_per_m2": -0.25, "interface_energy_with_no_reservoir_J_per_m2": 0.3, "values_are": "means over the cells", "cells_without_a_result": 0, "barrier_standard_error_eV": 0.21, "barrier_standard_error_is": "from these cells' scatter", "chemical_potentials_against_the_elements_eV": {"Al": -0.79, "Ga": -0.45, "As": -0.45, "Zr": -0.44, "Rh": -0.89}, "cells": [{"contact_face": "(110)", "contact_strains_percent": [3.1, 0.3], "area_angstrom2": 80.6, "formula": "Al18As45Ga20Rh19Zr46", "electron_barrier_eV": 0.67, "hole_barrier_eV": 1.07, "interface_energy_J_per_m2": -0.27, "rough_electron_barriers_at_the_semiconductors_upper_and_lower_faces_from_the_field_in_its_middle_eV": [0.75, 0.59], "k_mesh": [6, 2, 1], "largest_force_eV_per_angstrom": 0.099, "relaxation_settled": true, "thickest_mixed_layer_angstrom": 3.3, "contact_atoms": 65, "contact_atoms_over_3.6_angstrom_from_the_semiconductors": 37, "structure_from_the_learned_potential": {"lattice_angstrom": [[4.015, 4.015, 0.0], [-12.044, 8.029, 0.0], [0.31, 1.087, 39.87]], "species": ["Zr", "Zr", "Zr", "Zr", "Zr", "Zr", "Zr", "Zr", "Zr", "As", "As", "Zr", "As", "As", "As", "Zr", "Zr", "Al", "Al", "Al", "As", "As", "As", "As", "As", "Ga", "Ga", "Ga", "Ga", "Ga", "As", "As", "As", "As", "As", "Al", "Al", "Al", "Al", "Al", "As", "As", "As", "As", "As", "Ga", "Ga", "Ga", "Ga", "Ga", "As", "As", "As", "As", "As", "Al", "Al", "Al", "Al", "Al", "As", "As", "As", "As", "As", "Ga", "Ga", "Ga", "Ga", "Ga", "As", "As", "As", "As", "As", "Al", "Al", "Al", "Al", "Al", "As", "As", "As", "As", "As", "Zr", "Ga", "Ga", "Ga", "Ga", "Zr", "Zr", "Ga", "As", "As", "Rh", "As", "Zr", "Zr", "Zr", "Zr", "As", "As", "Zr", "Zr", "Zr", "Rh", "Rh", "Rh", "Rh", "Rh", "Rh", "Zr", "Zr", "Zr", "Zr", "Zr", "Zr", "Zr", "Zr", "Zr", "Zr", "Zr", "Zr", "Rh", "Rh", "Rh", "Rh", "Rh", "Rh", "Zr", "Zr", "Zr", "Zr", "Zr", "Zr", "Zr", "Zr", "Zr", "Zr", "Zr", "Zr", "Rh", "Rh", "Rh", "Rh", "Rh", "Rh"], "cartesian_positions_angstrom": [[0.064, 2.459, -14.906], [-6.536, 9.12, -14.62], [-5.383, 3.725, -14.49], [-9.744, 8.545, -13.767], [-1.989, 4.536, -13.68], [-7.728, 6.117, -13.11], [-4.354, 6.743, -13.213], [3.314, 3.542, -13.478], [0.948, 5.462, -13.416], [-6.044, 8.524, -11.998], [-2.151, 8.338, -11.957], [-0.174, 2.361, -11.826], [-2.778, 3.518, -11.36], [-10.411, 8.106, -11.315], [1.936, 4.096, -11.153], [-1.476, 6.004, -10.874], [-4.077, 8.065, -10.203], [-6.18, 10.133, -9.975], [-10.007, 10.022, -9.824], [-2.125, 1.963, -9.571], [-3.722, 5.947, -8.815], [-8.021, 6.105, -8.646], [-8.044, 9.992, -8.448], [0.022, 2.079, -8.432], [-0.199, 5.999, -8.441], [-3.952, 7.958, -7.202], [-4.014, 4.084, -7.174], [-8.012, 7.982, -7.036], [-8.039, 12.044, -7.076], [-0.041, 4.072, -6.984], [-10.043, 8.019, -5.667], [-1.994, 8.064, -5.715], [-5.957, 8.003, -5.711], [2.011, 4.02, -5.654], [-2.066, 4.014, -5.652], [-6.022, 10.037, -4.256], [-2.007, 6.022, -4.256], [-6.022, 6.022, -4.256], [-10.037, 10.037, -4.256], [-2.007, 2.007, -4.256], [-8.029, 6.022, -2.844], [0.0, 6.022, -2.844], [-4.015, 6.022, -2.844], [-8.029, 10.037, -2.844], [0.0, 2.007, -2.844], [-8.029, 8.029, -1.422], [-4.015, 4.015, -1.422], [-4.015, 8.029, -1.422], [0.0, 0.0, -1.422], [0.0, 4.015, -1.422], [-10.037, 8.029, 0.0], [-2.007, 8.029, 0.0], [-6.022, 8.029, 0.0], [2.007, 4.015, 0.0], [-2.007, 4.015, 0.0], [-6.022, 10.037, 1.411], [-2.007, 6.022, 1.411], [-6.022, 6.022, 1.411], [-10.037, 10.037, 1.411], [-2.007, 2.007, 1.411], [-8.029, 6.022, 2.822], [0.0, 6.022, 2.822], [-4.015, 6.022, 2.822], [-8.029, 10.037, 2.822], [0.0, 2.007, 2.822], [-8.029, 8.029, 4.245], [-4.015, 4.015, 4.245], [-4.015, 8.029, 4.245], [0.0, 0.0, 4.245], [0.0, 4.015, 4.245], [-10.062, 8.026, 5.685], [-1.983, 8.014, 5.674], [-6.014, 8.025, 5.689], [1.993, 4.012, 5.652], [-1.998, 4.003, 5.692], [-1.939, 6.026, 7.082], [1.994, 2.031, 7.063], [-2.02, 1.964, 7.073], [-5.976, 5.994, 7.082], [-6.056, 10.039, 7.118], [-8.023, 6.024, 8.437], [-8.09, 9.991, 8.501], [-3.938, 6.023, 8.557], [-0.021, 2.152, 8.55], [0.042, 6.07, 8.659], [-1.837, 3.959, 9.885], [3.843, 4.102, 9.929], [-4.173, 8.07, 10.026], [-4.586, 4.204, 10.152], [1.038, 4.305, 10.276], [-9.764, 9.844, 10.648], [-6.847, 6.815, 10.683], [-9.394, 7.258, 11.524], [-7.294, 9.361, 11.724], [-2.136, 5.896, 11.724], [-6.407, 4.349, 11.782], [-1.922, 2.051, 11.915], [-11.732, 7.896, 12.74], [-4.868, 8.865, 12.768], [-0.371, 4.234, 12.88], [-3.861, 3.8, 12.91], [1.732, 2.531, 13.322], [-5.542, 6.113, 13.253], [-8.259, 8.31, 14.072], [-2.844, 6.678, 14.233], [-1.756, 1.46, 14.538], [-7.579, 5.624, 15.123], [-0.294, 6.167, 15.183], [-10.845, 8.814, 15.219], [-2.227, 4.114, 15.204], [-8.762, 10.8, 15.305], [-5.647, 7.676, 15.227], [-6.165, 10.265, 15.809], [-4.94, 4.852, 15.868], [0.43, 3.363, 15.943], [-2.714, 2.568, 17.459], [-9.372, 9.301, 17.479], [-4.012, 7.975, 17.351], [-1.838, 5.698, 17.394], [-0.468, 0.39, 17.474], [-7.121, 7.06, 17.396], [0.42, 3.492, 18.985], [-6.19, 10.15, 19.001], [-4.979, 4.877, 18.972], [-2.302, 4.204, 19.654], [-8.879, 10.806, 19.698], [-7.599, 5.512, 19.724], [-0.315, 6.212, 19.65], [-10.888, 8.803, 19.701], [-5.591, 7.521, 19.711], [-2.964, 6.873, 20.476], [-1.596, 1.492, 20.439], [-8.208, 8.148, 20.481], [-0.682, 4.589, 21.906], [-7.325, 11.292, 21.897], [-6.062, 5.94, 22.083], [-3.827, 3.735, 21.87], [1.495, 2.447, 21.916], [-5.117, 9.04, 22.067], [-1.615, 1.562, 23.502], [-8.174, 8.125, 23.6], [-3.076, 6.896, 23.6], [-0.361, 6.316, 24.035], [-10.852, 8.828, 24.076], [-5.65, 7.514, 24.411], [-2.424, 4.261, 24.082], [-8.818, 10.922, 24.018], [-7.65, 5.523, 24.405]]}, "structure_relaxed_in_r2scan": {"lattice_angstrom": [[4.015, 4.015, 0.0], [-12.044, 8.029, 0.0], [0.22, 1.134, 39.749]], "species": ["Zr", "Zr", "Zr", "Zr", "Zr", "Zr", "Zr", "Zr", "Zr", "As", "As", "Zr", "As", "As", "As", "Zr", "Zr", "Al", "Al", "Al", "As", "As", "As", "As", "As", "Ga", "Ga", "Ga", "Ga", "Ga", "As", "As", "As", "As", "As", "Al", "Al", "Al", "Al", "Al", "As", "As", "As", "As", "As", "Ga", "Ga", "Ga", "Ga", "Ga", "As", "As", "As", "As", "As", "Al", "Al", "Al", "Al", "Al", "As", "As", "As", "As", "As", "Ga", "Ga", "Ga", "Ga", "Ga", "As", "As", "As", "As", "As", "Al", "Al", "Al", "Al", "Al", "As", "As", "As", "As", "As", "Zr", "Ga", "Ga", "Ga", "Ga", "Zr", "Zr", "Ga", "As", "As", "Rh", "As", "Zr", "Zr", "Zr", "Zr", "As", "As", "Zr", "Zr", "Zr", "Rh", "Rh", "Rh", "Rh", "Rh", "Rh", "Zr", "Zr", "Zr", "Zr", "Zr", "Zr", "Zr", "Zr", "Zr", "Zr", "Zr", "Zr", "Rh", "Rh", "Rh", "Rh", "Rh", "Rh", "Zr", "Zr", "Zr", "Zr", "Zr", "Zr", "Zr", "Zr", "Zr", "Zr", "Zr", "Zr", "Rh", "Rh", "Rh", "Rh", "Rh", "Rh"], "cartesian_positions_angstrom": [[0.136, 2.443, -14.851], [-6.46, 9.146, -14.712], [-5.285, 3.715, -14.508], [-9.615, 8.397, -13.728], [-1.987, 4.518, -13.65], [-7.553, 6.052, -13.288], [-4.287, 6.738, -13.252], [3.354, 3.541, -13.448], [0.957, 5.412, -13.416], [-6.028, 8.575, -12.047], [-2.135, 8.257, -11.917], [-0.199, 2.46, -11.773], [-2.848, 3.508, -11.339], [-10.479, 8.191, -11.279], [1.976, 4.124, -11.142], [-1.431, 5.98, -10.866], [-4.131, 8.05, -10.234], [-6.173, 10.191, -9.996], [-9.997, 10.075, -9.813], [-2.132, 1.967, -9.549], [-3.782, 5.973, -8.782], [-7.996, 6.068, -8.644], [-8.027, 9.994, -8.448], [0.027, 2.103, -8.424], [-0.182, 5.994, -8.391], [-3.974, 7.967, -7.197], [-4.029, 4.083, -7.163], [-8.026, 7.983, -7.054], [-8.035, 12.054, -7.089], [-0.044, 4.057, -6.956], [-10.044, 8.02, -5.666], [-2.013, 8.062, -5.704], [-5.977, 8.004, -5.705], [2.02, 4.02, -5.643], [-2.079, 4.016, -5.638], [-6.022, 10.037, -4.256], [-2.007, 6.022, -4.256], [-6.022, 6.022, -4.256], [-10.037, 10.037, -4.256], [-2.007, 2.007, -4.256], [-8.029, 6.022, -2.844], [0.0, 6.022, -2.844], [-4.015, 6.022, -2.844], [-8.029, 10.037, -2.844], [0.0, 2.007, -2.844], [-8.029, 8.029, -1.422], [-4.015, 4.015, -1.422], [-4.015, 8.029, -1.422], [0.0, 0.0, -1.422], [0.0, 4.015, -1.422], [-10.037, 8.029, 0.0], [-2.007, 8.029, 0.0], [-6.022, 8.029, 0.0], [2.007, 4.015, 0.0], [-2.007, 4.015, 0.0], [-6.022, 10.037, 1.411], [-2.007, 6.022, 1.411], [-6.022, 6.022, 1.411], [-10.037, 10.037, 1.411], [-2.007, 2.007, 1.411], [-8.029, 6.022, 2.822], [0.0, 6.022, 2.822], [-4.015, 6.022, 2.822], [-8.029, 10.037, 2.822], [0.0, 2.007, 2.822], [-8.029, 8.029, 4.245], [-4.015, 4.015, 4.245], [-4.015, 8.029, 4.245], [0.0, 0.0, 4.245], [0.0, 4.015, 4.245], [-10.058, 8.015, 5.672], [-1.995, 8.012, 5.669], [-6.021, 8.048, 5.686], [1.984, 4.044, 5.637], [-2.011, 4.007, 5.69], [-1.989, 6.024, 7.108], [1.964, 2.043, 7.015], [-2.056, 1.981, 7.102], [-6.024, 6.009, 7.071], [-6.076, 10.05, 7.154], [-8.03, 6.084, 8.488], [-8.159, 10.017, 8.456], [-4.007, 6.024, 8.568], [-0.032, 2.139, 8.522], [0.001, 6.059, 8.663], [-1.726, 3.931, 9.981], [3.758, 4.109, 9.928], [-4.044, 8.075, 10.059], [-4.526, 4.136, 10.164], [1.075, 4.444, 10.376], [-9.881, 9.871, 10.564], [-6.555, 6.641, 10.64], [-9.176, 7.275, 11.393], [-7.377, 9.104, 11.51], [-2.122, 5.829, 11.753], [-6.33, 4.256, 11.869], [-1.829, 2.08, 11.987], [-11.534, 7.546, 12.756], [-4.951, 8.892, 12.726], [-0.327, 4.281, 13.026], [-3.781, 3.808, 12.956], [1.772, 2.484, 13.253], [-5.559, 6.074, 13.318], [-8.209, 8.238, 14.05], [-2.817, 6.709, 14.28], [-1.609, 1.5, 14.598], [-7.49, 5.583, 15.019], [-0.213, 6.161, 15.197], [-10.797, 8.829, 15.098], [-2.187, 4.146, 15.191], [-8.755, 10.808, 15.196], [-5.546, 7.666, 15.174], [-6.167, 10.246, 15.736], [-4.86, 4.786, 15.915], [0.503, 3.43, 16.045], [-2.654, 2.575, 17.47], [-9.368, 9.359, 17.416], [-3.966, 7.974, 17.351], [-1.76, 5.682, 17.432], [-0.416, 0.402, 17.449], [-7.07, 7.043, 17.314], [0.462, 3.493, 18.982], [-6.167, 10.143, 18.976], [-4.925, 4.867, 18.948], [-2.272, 4.206, 19.719], [-8.818, 10.798, 19.661], [-7.578, 5.513, 19.586], [-0.249, 6.208, 19.71], [-10.836, 8.778, 19.669], [-5.563, 7.516, 19.575], [-2.962, 6.912, 20.416], [-1.549, 1.488, 20.339], [-8.181, 8.145, 20.396], [-0.663, 4.585, 21.838], [-7.243, 11.236, 21.886], [-6.111, 6.027, 21.957], [-3.913, 3.827, 21.844], [1.574, 2.41, 21.811], [-5.108, 9.047, 21.972], [-1.644, 1.573, 23.43], [-8.204, 8.2, 23.444], [-3.056, 6.905, 23.497], [-0.33, 6.277, 23.975], [-10.98, 8.954, 24.028], [-5.635, 7.512, 24.328], [-2.373, 4.22, 23.999], [-8.935, 11.038, 24.01], [-7.62, 5.499, 24.352]]}}, {"contact_face": "(110)", "contact_strains_percent": [6.5, -2.8], "area_angstrom2": 80.6, "formula": "Al19As45Ga20Rh19Zr42", "electron_barrier_eV": 1.1, "hole_barrier_eV": 0.64, "interface_energy_J_per_m2": -0.24, "rough_electron_barriers_at_the_semiconductors_upper_and_lower_faces_from_the_field_in_its_middle_eV": [1.24, 0.97], "k_mesh": [6, 2, 1], "largest_force_eV_per_angstrom": 0.076, "relaxation_settled": true, "thickest_mixed_layer_angstrom": 3.3, "contact_atoms": 61, "contact_atoms_over_3.6_angstrom_from_the_semiconductors": 33, "structure_from_the_learned_potential": {"lattice_angstrom": [[4.015, 4.015, 0.0], [-12.044, 8.029, 0.0], [-4.339, 4.935, 38.639]], "species": ["Zr", "Zr", "Zr", "Rh", "Rh", "Rh", "Rh", "Rh", "Rh", "Zr", "Zr", "Zr", "As", "As", "Zr", "Zr", "Zr", "Zr", "As", "As", "As", "Rh", "Zr", "Al", "Al", "Al", "Al", "As", "As", "As", "As", "As", "Ga", "Ga", "Ga", "Ga", "Ga", "As", "As", "As", "As", "As", "Al", "Al", "Al", "Al", "Al", "As", "As", "As", "As", "As", "Ga", "Ga", "Ga", "Ga", "Ga", "As", "As", "As", "As", "As", "Al", "Al", "Al", "Al", "Al", "As", "As", "As", "As", "As", "Ga", "Ga", "Ga", "Ga", "Ga", "As", "As", "As", "As", "As", "Al", "Al", "Al", "Al", "Al", "As", "As", "As", "As", "As", "Ga", "Zr", "Ga", "Zr", "Zr", "Ga", "As", "As", "As", "Ga", "As", "Zr", "Zr", "Zr", "Zr", "As", "Ga", "Zr", "Zr", "Zr", "Rh", "Rh", "Rh", "Rh", "Rh", "Rh", "Zr", "Zr", "Zr", "Zr", "Zr", "Zr", "Zr", "Zr", "Zr", "Zr", "Zr", "Zr", "Rh", "Rh", "Rh", "Rh", "Rh", "Rh", "Zr", "Zr", "Zr", "Zr", "Zr", "Zr", "Zr", "Zr", "Zr"], "cartesian_positions_angstrom": [[0.019, 1.414, -15.531], [-6.628, 8.024, -15.375], [-1.438, 6.626, -15.178], [2.206, 3.44, -14.779], [-9.321, 8.744, -14.687], [-3.6, 4.596, -14.533], [-8.689, 6.031, -14.561], [-4.067, 7.374, -14.504], [-2.728, 1.995, -14.496], [-7.261, 10.736, -14.029], [-0.777, 3.908, -13.686], [-6.125, 5.374, -13.466], [1.165, 2.005, -13.072], [-7.875, 7.689, -12.78], [-3.158, 6.053, -12.424], [2.766, 4.636, -12.418], [-5.4, 8.646, -12.271], [-3.9, 2.654, -12.237], [-7.087, 10.994, -11.378], [-6.097, 4.16, -11.071], [-1.731, 4.092, -11.09], [0.795, 3.57, -11.074], [-9.564, 9.414, -10.804], [-5.96, 6.595, -10.132], [-2.14, 1.567, -9.822], [-1.991, 6.127, -9.61], [-6.125, 9.468, -9.58], [0.157, 1.954, -8.857], [-7.99, 6.144, -8.596], [-4.114, 6.078, -8.486], [-8.208, 9.898, -8.433], [0.041, 6.089, -8.335], [-12.016, 8.023, -7.213], [0.028, 3.878, -7.167], [-3.983, 8.13, -7.142], [-8.077, 7.987, -6.966], [-4.009, 4.107, -6.989], [-10.105, 8.014, -5.643], [-2.027, 8.045, -5.649], [-5.988, 8.038, -5.67], [2.031, 4.012, -5.728], [-1.953, 4.011, -5.675], [-6.022, 10.037, -4.256], [-2.007, 6.022, -4.256], [-6.022, 6.022, -4.256], [-10.037, 10.037, -4.256], [-2.007, 2.007, -4.256], [-8.029, 6.022, -2.844], [0.0, 6.022, -2.844], [-4.015, 6.022, -2.844], [-8.029, 10.037, -2.844], [0.0, 2.007, -2.844], [-8.029, 8.029, -1.422], [-4.015, 4.015, -1.422], [-4.015, 8.029, -1.422], [0.0, 0.0, -1.422], [0.0, 4.015, -1.422], [-10.037, 8.029, 0.0], [-2.007, 8.029, 0.0], [-6.022, 8.029, 0.0], [2.007, 4.015, 0.0], [-2.007, 4.015, 0.0], [-6.022, 10.037, 1.411], [-2.007, 6.022, 1.411], [-6.022, 6.022, 1.411], [-10.037, 10.037, 1.411], [-2.007, 2.007, 1.411], [-8.029, 6.022, 2.822], [0.0, 6.022, 2.822], [-4.015, 6.022, 2.822], [-8.029, 10.037, 2.822], [0.0, 2.007, 2.822], [-8.029, 8.029, 4.245], [-4.015, 4.015, 4.245], [-4.015, 8.029, 4.245], [0.0, 0.0, 4.245], [0.0, 4.015, 4.245], [-10.041, 8.014, 5.719], [-1.988, 8.065, 5.618], [-6.041, 8.091, 5.655], [2.007, 3.919, 5.694], [-2.004, 3.988, 5.674], [-6.032, 6.072, 7.007], [-1.963, 6.06, 7.006], [-2.048, 1.923, 7.043], [-6.039, 10.043, 7.176], [-10.002, 9.968, 7.211], [-3.993, 6.37, 8.284], [-0.087, 1.887, 8.51], [-7.978, 6.041, 8.488], [-0.004, 6.043, 8.498], [-7.993, 9.855, 8.761], [-0.813, 3.92, 9.715], [-3.867, 4.336, 9.995], [3.734, 3.995, 10.084], [-3.894, 8.122, 10.446], [-7.603, 7.67, 10.639], [-5.978, 9.889, 11.057], [-2.254, 6.199, 11.163], [-5.618, 5.916, 11.34], [-10.029, 8.319, 11.494], [-2.764, 2.206, 11.595], [0.97, 3.833, 11.608], [-8.702, 10.488, 12.61], [0.087, 1.611, 12.802], [-1.782, 4.248, 12.867], [-5.04, 3.595, 12.915], [-4.026, 9.267, 13.257], [-6.581, 8.619, 13.302], [-4.256, 6.5, 13.799], [-9.662, 7.523, 14.135], [1.128, 5.022, 14.178], [-0.376, 0.214, 14.983], [-7.079, 6.921, 15.053], [-6.31, 4.386, 15.017], [-1.492, 5.764, 15.071], [-0.949, 2.976, 15.132], [-7.854, 9.632, 15.18], [1.633, 2.209, 15.679], [-3.572, 3.839, 15.675], [-5.155, 8.883, 15.856], [-7.206, 11.146, 17.316], [-5.825, 5.892, 17.206], [-0.422, 4.574, 17.268], [-8.203, 7.999, 17.324], [-2.812, 6.825, 17.177], [-1.398, 1.423, 17.295], [-5.021, 9.018, 18.876], [-3.58, 3.635, 18.733], [1.72, 2.264, 18.814], [-7.714, 9.632, 19.589], [-6.298, 4.307, 19.447], [-0.896, 2.969, 19.521], [-7.004, 6.969, 19.588], [-1.601, 5.647, 19.45], [-0.283, 0.279, 19.572], [-9.698, 7.635, 20.363], [-4.312, 6.308, 20.105], [1.095, 4.977, 20.21], [-6.532, 8.525, 21.868], [-1.12, 7.179, 21.658], [0.19, 1.829, 21.87], [-7.543, 5.402, 21.807], [-2.056, 4.099, 21.726], [-8.832, 10.773, 21.846]]}, "structure_relaxed_in_r2scan": {"lattice_angstrom": [[4.015, 4.015, 0.0], [-12.044, 8.029, 0.0], [-4.327, 4.889, 38.546]], "species": ["Zr", "Zr", "Zr", "Rh", "Rh", "Rh", "Rh", "Rh", "Rh", "Zr", "Zr", "Zr", "As", "As", "Zr", "Zr", "Zr", "Zr", "As", "As", "As", "Rh", "Zr", "Al", "Al", "Al", "Al", "As", "As", "As", "As", "As", "Ga", "Ga", "Ga", "Ga", "Ga", "As", "As", "As", "As", "As", "Al", "Al", "Al", "Al", "Al", "As", "As", "As", "As", "As", "Ga", "Ga", "Ga", "Ga", "Ga", "As", "As", "As", "As", "As", "Al", "Al", "Al", "Al", "Al", "As", "As", "As", "As", "As", "Ga", "Ga", "Ga", "Ga", "Ga", "As", "As", "As", "As", "As", "Al", "Al", "Al", "Al", "Al", "As", "As", "As", "As", "As", "Ga", "Zr", "Ga", "Zr", "Zr", "Ga", "As", "As", "As", "Ga", "As", "Zr", "Zr", "Zr", "Zr", "As", "Ga", "Zr", "Zr", "Zr", "Rh", "Rh", "Rh", "Rh", "Rh", "Rh", "Zr", "Zr", "Zr", "Zr", "Zr", "Zr", "Zr", "Zr", "Zr", "Zr", "Zr", "Zr", "Rh", "Rh", "Rh", "Rh", "Rh", "Rh", "Zr", "Zr", "Zr", "Zr", "Zr", "Zr", "Zr", "Zr", "Zr"], "cartesian_positions_angstrom": [[-0.065, 1.39, -15.526], [-6.59, 8.081, -15.396], [-1.457, 6.655, -15.154], [2.106, 3.422, -14.844], [-9.316, 8.778, -14.724], [-3.602, 4.64, -14.489], [-8.666, 6.07, -14.575], [-4.08, 7.412, -14.412], [-2.734, 1.995, -14.524], [-7.278, 10.754, -14.002], [-0.801, 3.942, -13.699], [-6.16, 5.415, -13.437], [1.147, 1.95, -13.132], [-7.936, 7.747, -12.842], [-3.189, 6.067, -12.346], [2.774, 4.619, -12.435], [-5.5, 8.65, -12.302], [-3.837, 2.686, -12.274], [-7.13, 11.027, -11.342], [-5.92, 4.163, -11.067], [-1.706, 4.089, -11.093], [0.766, 3.486, -11.108], [-9.61, 9.478, -10.758], [-5.923, 6.616, -10.166], [-2.15, 1.52, -9.836], [-1.943, 6.134, -9.602], [-6.108, 9.493, -9.582], [0.136, 1.933, -8.83], [-7.947, 6.128, -8.599], [-4.088, 6.081, -8.506], [-8.185, 9.894, -8.41], [0.057, 6.047, -8.312], [-12.022, 8.007, -7.197], [0.019, 3.847, -7.153], [-3.966, 8.121, -7.134], [-8.074, 7.962, -6.97], [-3.998, 4.099, -7.009], [-10.103, 8.012, -5.643], [-2.013, 8.044, -5.652], [-5.984, 8.039, -5.671], [2.029, 4.008, -5.717], [-1.959, 4.011, -5.669], [-6.022, 10.037, -4.256], [-2.007, 6.022, -4.256], [-6.022, 6.022, -4.256], [-10.037, 10.037, -4.256], [-2.007, 2.007, -4.256], [-8.029, 6.022, -2.844], [0.0, 6.022, -2.844], [-4.015, 6.022, -2.844], [-8.029, 10.037, -2.844], [0.0, 2.007, -2.844], [-8.029, 8.029, -1.422], [-4.015, 4.015, -1.422], [-4.015, 8.029, -1.422], [0.0, 0.0, -1.422], [0.0, 4.015, -1.422], [-10.037, 8.029, 0.0], [-2.007, 8.029, 0.0], [-6.022, 8.029, 0.0], [2.007, 4.015, 0.0], [-2.007, 4.015, 0.0], [-6.022, 10.037, 1.411], [-2.007, 6.022, 1.411], [-6.022, 6.022, 1.411], [-10.037, 10.037, 1.411], [-2.007, 2.007, 1.411], [-8.029, 6.022, 2.822], [0.0, 6.022, 2.822], [-4.015, 6.022, 2.822], [-8.029, 10.037, 2.822], [0.0, 2.007, 2.822], [-8.029, 8.029, 4.245], [-4.015, 4.015, 4.245], [-4.015, 8.029, 4.245], [0.0, 0.0, 4.245], [0.0, 4.015, 4.245], [-10.032, 8.031, 5.699], [-1.993, 8.076, 5.613], [-6.036, 8.094, 5.649], [2.002, 3.945, 5.674], [-2.007, 4.004, 5.682], [-6.029, 6.075, 7.013], [-1.982, 6.089, 7.015], [-2.053, 1.936, 7.054], [-6.032, 10.06, 7.154], [-9.992, 9.998, 7.182], [-4.006, 6.417, 8.32], [-0.068, 1.903, 8.497], [-7.978, 6.053, 8.492], [-0.024, 6.094, 8.507], [-7.984, 9.94, 8.707], [-0.821, 3.934, 9.705], [-3.892, 4.392, 9.999], [3.78, 4.018, 10.106], [-3.836, 8.202, 10.507], [-7.58, 7.78, 10.498], [-5.938, 9.919, 11.232], [-2.288, 6.204, 11.214], [-5.658, 5.964, 11.423], [-9.966, 8.358, 11.418], [-2.671, 2.16, 11.528], [0.811, 3.84, 11.644], [-8.784, 10.496, 12.725], [0.117, 1.585, 12.841], [-1.816, 4.227, 12.885], [-5.004, 3.6, 12.917], [-4.065, 9.18, 13.334], [-6.672, 8.472, 13.236], [-4.184, 6.43, 13.888], [-9.7, 7.476, 14.122], [1.165, 5.011, 14.181], [-0.355, 0.181, 14.988], [-7.085, 6.869, 15.064], [-6.288, 4.334, 15.057], [-1.478, 5.716, 15.095], [-0.896, 2.947, 15.118], [-7.796, 9.585, 15.137], [1.673, 2.158, 15.696], [-3.521, 3.798, 15.676], [-5.163, 8.795, 15.855], [-7.211, 11.101, 17.315], [-5.772, 5.842, 17.197], [-0.336, 4.589, 17.255], [-8.252, 7.925, 17.3], [-2.863, 6.767, 17.23], [-1.357, 1.44, 17.285], [-5.087, 8.964, 18.808], [-3.56, 3.665, 18.678], [1.748, 2.23, 18.821], [-7.767, 9.603, 19.615], [-6.336, 4.296, 19.421], [-0.827, 2.97, 19.503], [-7.062, 6.948, 19.477], [-1.565, 5.642, 19.358], [-0.267, 0.263, 19.483], [-9.757, 7.582, 20.384], [-4.349, 6.284, 20.116], [1.155, 5.004, 20.163], [-6.583, 8.502, 21.786], [-1.068, 7.188, 21.573], [0.168, 1.785, 21.808], [-7.6, 5.384, 21.696], [-2.102, 4.112, 21.64], [-8.863, 10.769, 21.841]]}}], "notes_on_the_results": {"notes": ["in cells 1 and 2 the two interfaces together are rich in the semiconductor's anions, as the search could choose among a face's endings and add atoms; a real contact with fewer to draw on could have another barrier", "in all of its cells the two crystals have mixed, so the interface isn't abrupt: the barrier there is that of the mixed layer found, and not of the contact's own crystal and face, and the interface energy includes the heat of that reaction, as far as this thin cell and short search let it go", "the search could add or remove atoms at the chemical potentials given, as if from a reservoir, and the interface energy includes what that gained; had the two crystals been their only source, with pure elements left over or the alloy's proportions shifted, the same cells would give 0.30 J/m², or less if those elements reacted in turn", "along (001) this ordered alloy is a stack of pure planes, and the search tried only three of each face's four endings, so which parent compound's layer meets the contact, and a surplus of up to a plane, may come from that limit or from only a slight preference"]}, "run_times": ["structure search with the learned potential PET-MAD, 3 runs (139 to 148 atoms): 617 to 657 s each on 16 vCPUs (AMD EPYC).", "r²SCAN relaxation in our DFT code, 2 runs (145 to 148 atoms): 277 s each on 16 vCPUs (AMD EPYC).", "r²SCAN single point in our DFT code (148 atoms): 684 s on 60 vCPUs (Intel Xeon).", "r²SCAN single point in our DFT code (145 atoms): 167 s on 16 vCPUs (AMD EPYC)."]}